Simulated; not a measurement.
{"formula": "Ca2CoTeO6", "space_group": "P2_1/c", "property": "relaxed structure and formation energy", "method": {"name": "r²SCAN+U (U = 2.3 eV on Co)", "program": "dft", "known_error": "On oxides and halides with a U in our tests, it missed measured formation enthalpies by 0.03 eV per atom and volumes by 1% on average. Its competing phases and elements may have used any of our builds. Put on one zero, their energies agreed within 0.13 meV per atom in nine of ten, but about one magnetic run in fifty ended in another state."}, "notes": ["A learned potential took the relaxation's first steps, and DFT finished it. No distortion of lower symmetry was looked for, except any that an order of spins or orbitals brings, so the crystal may be unstable against one.", "The values with spin–orbit coupling rest on a further run, with no atom moved and the spins started along c. All the others leave it out.", "The hull is built from a list of measured and predicted phases of these elements, in the same method. Most of those were relaxed by a learned potential and then loosely by DFT, which in a few left the potential's cell as it was.", "The energies of the metals with a U, and of O₂, F₂ and Cl₂, each have a shift that is fitted to measured formation enthalpies.", "A label such as O1 counts that element's sites, in the structure's order.", "The formation energy is relative to fcc Ca, Co's fitted energy, trigonal Te and O₂'s fitted energy.", "Our list of phases has no other structure of this formula, so none was compared.", "Its gap is called direct or indirect in the zone of the magnetic cell, which is twice as large as the crystal's primitive cell and folds its bands.", "In our tests on oxides, the gap in r²SCAN with a U missed measured ones by 0.5 eV on average, and was about as often too wide as too narrow.", "r²SCAN+U can choose the wrong magnetic order, or give one to a crystal that really has none."], "caution": "Some of these results are doubtful; see the notes after them.", "structure": {"cell": {"a": 5.45, "b": 5.613, "c": 9.418, "beta": 125.03}, "sites": [["Ca", "4e", 0.2348, 0.0548, 0.7487], ["Co", "2a", 0, 0, 0], ["Te", "2d", 0.5, 0, 0.5], ["O", "4e", 0.1676, 0.1914, 0.454], ["O", "4e", 0.2607, 0.7168, 0.4468], ["O", "4e", 0.3568, 0.0331, 0.2602]], "relaxed_in": "r²SCAN+U (U = 2.3 eV on Co)", "before_relaxation": {"source": "a calculated one from the Materials Project", "space_group": "P2_1/c", "cell": {"a": 5.5, "b": 5.664, "c": 9.528, "beta": 124.92}, "sites": [["Ca", "4e", 0.2359, 0.0517, 0.7489], ["Co", "2a", 0, 0, 0], ["Te", "2d", 0.5, 0, 0.5], ["O", "4e", 0.165, 0.1914, 0.4542], ["O", "4e", 0.2593, 0.7153, 0.4472], ["O", "4e", 0.3549, 0.0342, 0.2593]]}}, "values": {"formation_energy_eV_per_atom": -2.255, "energy_above_hull_meV_per_atom": 0, "band_gap_eV": 2.78, "gap_is_direct": true, "least_direct_gap_eV": 2.78, "density_g_per_cm3": 5.11, "volume_Å3_per_atom": 11.79, "magnetic_order": "antiferromagnetic", "kind_of_order_is_decided_in_this_method": true, "net_moment_μB_per_formula_unit": 0.0, "formation_energy_with_spin_orbit_eV_per_atom": -2.248, "band_gap_with_spin_orbit_eV": 2.78, "dimensions_of_bonding": 3, "is_polar": false, "nearest_neighbours_Å": {"Te–O": 1.93, "Co–O": 2.09, "Ca–O": 2.33}, "neighbours": {"Ca": "8 O at 2.33 to 2.75 Å [1 more O at 3.21 Å]", "Co": "6 O (2 at 2.09, 2 at 2.12 and 2 at 2.14 Å) [CoO₆ octahedron, angles 87 to 93°]", "Te": "6 O at 1.93 Å [TeO₆ octahedron]", "O1": "1 Te at 1.93 Å, 1 Co at 2.12 Å and 3 Ca (1 at 2.36, 1 at 2.59 and 1 at 2.69 Å)", "O2": "1 Te at 1.93 Å, 1 Co at 2.14 Å and 3 Ca (1 at 2.35, 1 at 2.57 and 1 at 2.75 Å)", "O3": "1 Te at 1.93 Å, 1 Co at 2.09 Å and 2 Ca at 2.33 and 2.39 Å"}, "shortest_distances_of_other_pairs_Å": {"Ca–Co": 3.15, "Ca–Ca": 3.81}, "lowest_mixture_of_other_formulas": [{"formula": "Ca3TeO6", "space_group": "R-3", "share_of_atoms": 0.667, "formation_energy_eV_per_atom": -2.709, "structure_is_by_analogy": true}, {"formula": "Co3TeO6", "space_group": "C2/c", "share_of_atoms": 0.333, "formation_energy_eV_per_atom": -1.3, "structure_is_from": "the Materials Project"}], "energy_above_that_mixture_meV_per_atom": -16}, "measured": ["The measured magnetic order is antiferromagnetic, with canted moments, at 2.2 K, by neutron diffraction, on a powder (Augsburger et al., Journal of Materials Chemistry, 2005).", "The measured ordered moment of its Co atoms is 2.37 μB, at 2.2 K, by neutron diffraction, on a powder (Augsburger et al., Journal of Materials Chemistry, 2005).", "The measured Néel temperature is 10 K, on a powder (Augsburger et al., Journal of Materials Chemistry, 2005).", "A real order can be non-collinear, or repeat over a longer distance than any of the few arrangements that are calculated.", "An ordered moment that is measured by neutrons includes the orbital part, and in an antiferromagnet is lowered by zero-point fluctuations of the spins, while a calculated one is the spin within a sphere."], "notes_on_the_results": {"notes": ["Through its 8 O, Ca shares faces with 1 Co and 1 Te, edges with 4 Ca, 2 Co and 2 Te, and corners with 6 Ca, 1 Co and 1 Te. Through its 6 O, Co shares faces with 2 Ca, edges with 4 Ca, and corners with 2 Ca and 6 Te. Through its 6 O, Te shares faces with 2 Ca, edges with 4 Ca, and corners with 2 Ca and 6 Co.", "The relaxed crystal is itself among the listed phases, one from the Materials Project, and the Materials Project or the COD lists a sample in its space group.", "Occupations of the d shells' natural orbitals, out of 1 for each spin, with U = 2.3 eV on Co: Co, majority 1.00 × 3, 0.99 × 2 and minority 0.99 × 2, 0.11, 0.10, 0.04.", "The electrons with a U may settle in several states, and this is the lowest that a search found in this cell."]}, "run_times": {"relaxation_and_ground_state": ["r²SCAN+U single point, 8 runs (20 atoms): from 13 s (36 k-points, light settings) to 35 s (36 k-points, spin-polarised) on 4 vCPUs (AMD EPYC), summing to 3.5 min.", "r²SCAN+U single point, 12 runs (spin-polarised): from 9 s (20 atoms, 36 k-points, light settings) to 69 s (40 atoms, 96 k-points) on 16 vCPUs (AMD EPYC), summing to 4.3 min.", "r²SCAN+U search for the lowest filling of the orbitals (20 atoms, 12 k-points, spin-polarised, light settings): 4.7 min on 4 vCPUs (AMD EPYC).", "r²SCAN+U search for the lowest filling of the orbitals (40 atoms, 8 k-points, spin-polarised, light settings): 18 s on 16 vCPUs (AMD EPYC).", "r²SCAN+U relaxation (20 atoms, 36 k-points, spin-polarised, 5 steps): 20 s on 16 vCPUs (AMD EPYC).", "r²SCAN+U single point with band energies, 3 runs (40 atoms, spin-polarised): from 26 s (16 k-points, bands at 12 k-points) to 2.3 min (96 k-points, bands at 115 k-points) on 16 vCPUs (AMD EPYC), summing to 3.9 min.", "r²SCAN+U+SOC single point with band energies (40 atoms, 16 k-points, bands at 12 k-points): 9.0 min on 16 vCPUs (AMD EPYC).", "Together these used 5.3 vCPU-hours."]}}